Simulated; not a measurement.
{"step": "Ti(NH2)I3* → Ti(HI)(NH)I2*", "face": "TiN(100)", "about": "Part of a network of reactions for the thermal atomic layer deposition of TiN on itself. The slab was cut from the crystal at rev-vdW-DF2's lattice (a = 4.230 Å), and is 6.4 Å thick, with its lowest 50% of atoms held and N and Ti outermost. In rev-vdW-DF2 it had the lowest surface energy of 6 endings with the film's own formula, of 6 low-index faces that aren't polar, each in its smallest cell. In rev-vdW-DF2's tests of this slab with Cl, CO and an adatom, a finer k-mesh than the energies' moved an energy of adsorption by up to 0.03 eV (1.4%), a wider cell (where the site was the same) by 0.010 eV (0.5%), and more held layers by 0.12 eV (6.2%), where the percentages are of those energies' mean size. Its low work function can bring the program's warning of density in the vacuum, but 7.5 Å more vacuum moved the energies of NH₃, NH₂ and Br by under 0.001 eV (0.1% of their binding). Vibrations are taken on a rigid slab, so by the reduced mass the stretch of a bond to one of its N, other than H's, can be a quarter or more too low.", "method": "Plane-wave PAW DFT in our DFT code. rev-vdW-DF2 made the structures and vibrations, from starts that learned potentials proposed, and r²SCAN+rVV10, optB88-vdW and RPBE are single points on those structures. optB88-vdW is close kin to rev-vdW-DF2, so their agreement shows little, and RPBE has no dispersion, so it binds large fragments too weakly. A star marks what is adsorbed. Each fragment is alone in its cell on a clean face, where a film that grows is crowded and rough. Energies are electronic, with no zero-point energy unless they say so. The slab is Ti48N48, with its lowest 48 atoms held, in a cell of 1.07 nm² by 22.5 Å, with a dipole correction. Its k-mesh is 2×2 shifted for structures and 3×3 for energies, which are extrapolated from a Gaussian smearing of 0.2 eV. Each energy had a search for lower electronic states. rev-vdW-DF2's also tested for a magnet, and the other methods have spin only where it found one. Wavenumbers are with the slab held still, so by the reduced mass the stretch of a bond to one of its atoms is too low, by up to about half where that atom is much the lighter. Reactants and products are each at their lowest found, and apart, from runs that aren't among those timed here. Atoms count as bonded within 1.22 times the sum of their covalent radii plus 0.1 Å, and hollows of different stacking aren't told apart.", "search": "The learned potential PET-MAD began 36 scans and 80 guesses with the bonds half made, and refined the lowest. DFT tried 1 of the lowest paths, and a lower one may exist. Moves between sites and conformers are taken to be faster than the step. One calculator jumped between all these structures, which is the likely cause of any warning on its trajectory's energy.", "known_errors": ["Against 15 barriers of small molecules on Ru, Rh, Ir and NiAl, derived from measurements (three are those of functionals that match molecular beams, one of them RPBE), the mean absolute error was 0.41 eV (46% of the mean size) in rev-vdW-DF2, 0.50 (55%) in r²SCAN+rVV10, 0.35 (39%) in optB88-vdW and 0.16 (18%) in RPBE. On average rev-vdW-DF2 put the 7 from the gas 0.56 eV (77%) too low, the 5 splittings on the surface 0.29 eV (31%) too low and the 3 recombinations 0.28 eV (22%) too high. In rev-vdW-DF2, 29 differences between them of over 0.2 eV (0.87 on average) were 58% off, and 86% had the right sign. So rev-vdW-DF2 missed our pass mark (0.2 eV and 25%, with differences under 50% off and 85% right in sign). RPBE met it. Trends between faces are barely tested. No measured case had a halogen, a precursor or a large ligand, or was on Mo or a silicide.", "In all 26 whole reactions that were checked against tabulated enthalpies (of metal halides, carbonyls and RuO₄), all four methods put the way from the gaseous precursor to the film too far uphill, by a mean 1.6 to 1.9 eV a molecule (47% to 57% of the mean size). Their spread doesn't show this error, and how it's shared among the steps is unknown.", "A random 162 steps were searched again on PET-MAD alone, about three times as hard and from another seed. In rev-vdW-DF2 its top was over 0.1 eV lower (about 14% of a typical barrier) in 24, and that much higher in 11. Only 10 of the lower ones were converged saddles that lead to the products, and those were at most 0.5 eV lower.", "As a test of the program alone, VASP made r²SCAN+rVV10 single points on the same structures for 1099 steps of smaller fragments without spin. Its barriers differed from our DFT code's by a mean 0.004 eV (0.6% of their mean size), and by at most 0.03."], "outcome": "The top is a saddle that was converged on DFT's forces, with a negative curvature along its mode. DFT relaxations from its two sides gave the structures before and after it. Those could stop at 0.05 eV/Å, so either may be a shelf and no true minimum.", "top_above_the_reactants_eV": {"rev-vdW-DF2": 2.46, "r²SCAN+rVV10": 2.65, "optB88-vdW": 2.47, "RPBE": 2.44, "range": "0.21 eV, 8% of their mean size (0.19 eV without RPBE)"}, "reaction_energy_eV": {"rev-vdW-DF2": 2.25, "r²SCAN+rVV10": 2.45, "optB88-vdW": 2.24, "RPBE": 2.18, "range": "0.27 eV, 12% of their mean size (0.21 eV without RPBE)", "signs": "agree"}, "rates": {"about": "By transition-state theory, at kT/h over the highest in free energy of the top and the two sides, with no tunnelling, diffusion or count of equivalent paths. Where two fragments meet, a constant is per site, and is to be multiplied by both coverages. The adsorbate's atoms vibrate harmonically on a rigid slab, with imaginary modes and those under 50 cm⁻¹ raised to that, which understates the entropy of what is loosely bound.", "°C": [200, 300, 400], "forward": {"rev-vdW-DF2_zero_point_change_to_the_top_eV": -0.21, "rev-vdW-DF2_prefactor_over_the_top_at_300_°C_per_s": "4.9e+13", "log10_rate_constant_per_s": {"rev-vdW-DF2": [-10.3, -6.0, -3.0], "r²SCAN+rVV10": [-12.4, -7.8, -4.5], "optB88-vdW": [-10.4, -6.1, -3.1], "RPBE": [-10.2, -5.9, -2.9], "range": [2.2, 1.9, 1.6], "range_without_RPBE": [2.1, 1.8, 1.5]}}, "backward": {"rev-vdW-DF2_zero_point_change_to_the_top_eV": -0.03, "rev-vdW-DF2_prefactor_over_the_top_at_300_°C_per_s": "4.9e+12", "log10_rate_constant_per_s": {"rev-vdW-DF2": [10.7, 11.1, 11.3], "r²SCAN+rVV10": [10.8, 11.1, 11.4], "optB88-vdW": [10.6, 11.0, 11.2], "RPBE": [10.2, 10.6, 11.0], "range": [0.6, 0.5, 0.4], "range_without_RPBE": [0.2, 0.1, 0.2]}}}, "in_rev-vdW-DF2": {"apart": {"Ti(NH2)I3*": "Ti to 1 N and 4 Ti; I to 1 Ti (×3); N to 1 Ti", "Ti(HI)(NH)I2*": "Ti to 1 N and 4 Ti; I to 1 Ti (×3); N to 1 Ti"}, "along_the_path": {"before": {"eV_against_the_top_on_the_structures_mesh": -2.46, "parting_N5–H6_Å": 1.02, "forming_I4–H6_Å": 3.01, "bonded": "Ti to 1 N and 4 Ti; I to 1 Ti (×3); N to 1 Ti"}, "top": {"eV_against_the_top_on_the_structures_mesh": 0.0, "parting_N5–H6_Å": 2.26, "forming_I4–H6_Å": 1.67, "bonded": "Ti to 1 N and 4 Ti; I to 1 Ti (×3); N to 1 Ti"}, "after": {"eV_against_the_top_on_the_structures_mesh": -0.13, "parting_N5–H6_Å": 3.44, "forming_I4–H6_Å": 1.67, "bonded": "Ti to 1 N and 4 Ti; I to 1 Ti (×3); N to 1 Ti"}}, "at_the_top": {"bonds_to_the_slab_Å": {"Ti1–N(s)": [1.97], "Ti1–Ti(s)": [2.84, 2.99, 3.18, 3.19], "I2–Ti(s)": [2.96], "I3–Ti(s)": [2.97], "I4–Ti(s)": [3.23], "N5–Ti(s)": [2.05]}, "own_bonds_Å": {"Ti1–I2": 2.74, "Ti1–I3": 2.84, "Ti1–I4": 2.98, "Ti1–N5": 1.84, "I4–H6": 1.67, "N5–H7": 1.02}, "bader_charge_e": -0.52, "bader_charges_e": {"Ti1": 1.6, "I2": -0.57, "I3": -0.62, "I4": -0.02, "N5": -1.29, "H6": 0.02, "H7": 0.36}, "work_function_eV": {"clean": 3.17, "with_it": 3.78}, "d_band_centre_of_the_bonded_atoms_when_clean_eV": 0.79, "largest_move_of_a_slab_atom_Å": 0.22, "wavenumbers_cm-1": "497i 28 39 45 51 63 70 77 85 91 187 206 235 302 317 405 470 585 690 1795 3401", "structure_Å": "Ti1 0.00 0.00 2.07; I2 -2.57 -0.55 2.86; I3 0.80 -2.60 2.91; I4 2.71 0.73 3.07; N5 -0.24 1.83 2.11; H6 1.91 2.16 2.74; H7 -0.55 2.56 2.75; Ti(s) -2.02 -0.60 -0.05; Ti(s) 0.59 -2.31 -0.04; Ti(s) 2.32 0.27 -0.10; Ti(s) -0.27 1.98 0.06; N(s) 0.15 -0.16 0.12"}}, "run_times": ["a search for a fragment's poses with the learned potential PET-MAD (103 atoms): 328 s on 16 vCPUs (AMD EPYC).", "a search for a step's saddles with the learned potential PET-MAD (103 atoms): 2,473 s on 16 vCPUs (Intel Xeon).", "rev-vdW-DF2 search for a saddle and its ends in our DFT code, with the learned potential PET-MAD choosing the steps (103 atoms): 1,990 s on 16 vCPUs (Intel Xeon).", "rev-vdW-DF2 relaxation of a slab in our DFT code (96 atoms): 72 s on 16 vCPUs (Intel Xeon).", "rev-vdW-DF2 single point on a slab in our DFT code, with a search for lower electronic states, 3 runs (96 to 103 atoms): 50 to 317 s each on 16 vCPUs (AMD EPYC, Intel Xeon).", "r²SCAN+rVV10 single point on a slab in our DFT code, with a search for lower electronic states, 2 runs (96 to 103 atoms): 131 to 141 s each on 16 vCPUs (AMD EPYC).", "optB88-vdW single point on a slab in our DFT code, with a search for lower electronic states, 2 runs (96 to 103 atoms): 105 s each on 16 vCPUs (Intel Xeon).", "RPBE single point on a slab in our DFT code, with a search for lower electronic states, 2 runs (96 to 103 atoms): 47 to 57 s each on 16 vCPUs (Intel Xeon).", "rev-vdW-DF2 force constants of an adsorbate by finite differences in our DFT code, 2 runs (103 atoms): 282 to 521 s each on 16 vCPUs (Intel Xeon)."]}